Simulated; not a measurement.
{"formula": "Al2O3", "space_group": "P2_1/c", "property": "spin–orbit splittings at the band edges", "method": {"name": "r²SCAN with spin–orbit coupling", "program": "dft", "known_error": "In our tests on 11 semiconductors with no atom heavier than tellurium, r²SCAN's split-off energies were typically 5% under the measured ones (in Carrier and Wei, arXiv:cond-mat/0403409), while its gaps are usually too narrow, and its spin splittings have had only one test against measurement (Sakano et al., arXiv:1205.3005)."}, "notes": ["The bands, and so the gap, were made self-consistent with spin–orbit coupling, with no atom moved.", "The crystal has an inversion, which with time reversal keeps every level twofold, so no band's spins are split.", "The remaining notes are on the crystal's structure and ground state.", "The gap in r²SCAN is typically 20 to 30% too narrow, by our tests."], "structure": {"cell": {"a": 5.343, "b": 8.266, "c": 5.421, "beta": 118.4}, "sites": [["Al", "4e", 0.0345, 0.156, 0.2396], ["Al", "4e", 0.4482, 0.0429, 0.7323], ["O", "4e", 0.1796, 0.2048, 0.5999], ["O", "4e", 0.25, 0.5196, 0.8281], ["O", "4e", 0.3256, 0.6094, 0.3939]], "relaxed_in": "r²SCAN", "starting_structure": "a calculated one from the Alexandria database"}, "values": {"r²SCAN_gap_without_the_coupling_eV": 5.33, "r²SCAN_gap_with_the_coupling_eV": 5.33, "valence_top_at": "Γ", "conduction_bottom_at": "Γ", "valence_spin_splitting_meV": 0, "valence_spin_splitting_coefficient_α_eV_Å": 0, "conduction_spin_splitting_meV": 0, "conduction_spin_splitting_coefficient_α_eV_Å": 0}, "measured": ["Measured on Al2O3 (phase not stated): band gap 8.8 eV.", "Measured on Al2O3 (α, R-3c): band gap 8.8 eV (300 K).", "Measured on Al2O3 (hR10, R-3c): band gap 8.7 eV (ceramic, >99% purity)."], "ground_state": {"method": "r²SCAN", "program": "dft", "energy_above_hull_meV_per_atom": 109, "magnetic_order": "none"}, "notes_on_the_results": {"notes": ["Without the coupling, the valence edge at Γ has three levels within 207 meV. With it, the second pair of levels there lies 49 meV lower than the first, and the third 207 meV lower. The closest fit to one threefold level has a split-off energy of under 1 meV. That doesn't count as a value, since unrelated levels can fit so small an energy by chance.", "Without the coupling, the conduction edge isn't a threefold level that lies clear of the other bands, so it gets no split-off energy.", "The remaining notes are on the crystal's structure and ground state.", "The crystal lies 109 meV per atom above another structure of this formula, a measured one (COD 2300448) in space group R-3c."]}, "run_times": {"this_property": ["r²SCAN+SOC single point with band energies (20 atoms, 48 k-points, with a search for the band edges over many further k-points): 11 s on 16 vCPUs (Intel Xeon)."]}}